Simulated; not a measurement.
{"formula": "Sr2BiO4", "space_group": "Pbam", "property": "electric field gradients and quadrupole couplings", "method": {"name": "r²SCAN", "program": "dft", "known_error": "In our tests on 74 crystals, 83 quadrupole couplings of various elements lay typically 10% from the measured ones, and within 25% four times in five, though small ones can be far off."}, "notes": ["The gradients are for atoms at rest. Vzz is the tensor's principal value of largest size. A coupling is the size of eQVzz/h, for the isotope's tabulated quadrupole moment Q (Stone, IAEA, INDC(NDS)-0833, 2021, and for Bi arXiv:2503.19488). A site's number counts its element's sites in the structure's order. The gradients are calculated with harder PAW data than usual, which can change the gradients at elements other than Bi by about a tenth.", "Spin–orbit coupling is left out, which can move the gradients at and beside Bi. In our tests it moved some heavy elements' by next to nothing, and Bi's in Bi₂Se₃ by over half."], "caution": "Some of these results are doubtful; see the notes after them.", "values": {"sites": {"Sr": {"Vzz_1e21_V_per_m2": -6.03, "asymmetry": 0.72, "isotope": "87Sr", "quadrupole_coupling_size_MHz": 44.5, "highest_NQR_line_MHz": 7.09}, "Bi": {"Vzz_1e21_V_per_m2": -26.3, "asymmetry": 0.77, "Vzz_axis": "towards a neighbouring O", "isotope": "209Bi", "quadrupole_coupling_size_MHz": 268, "highest_NQR_line_MHz": 42.4}, "O1": {"Vzz_1e21_V_per_m2": 9.1, "asymmetry": 0.39, "isotope": "17O", "quadrupole_coupling_size_MHz": 5.64, "highest_NQR_line_MHz": 1.64}, "O2": {"Vzz_1e21_V_per_m2": 7.21, "asymmetry": 0.12, "isotope": "17O", "quadrupole_coupling_size_MHz": 4.47, "highest_NQR_line_MHz": 1.34}}}, "structure": {"cell": {"a": 6.163, "b": 10.285, "c": 3.577}, "sites": [["Sr", "4g", 0.0716, 0.3183, 0], ["Bi", "2b", 0, 0, 0.5], ["O", "4g", 0.2233, 0.0477, 0], ["O", "4h", 0.1393, 0.8024, 0.5]], "relaxed_in": "r²SCAN", "starting_structure": "a calculated one from the Alexandria database"}, "ground_state": {"method": "r²SCAN", "program": "dft", "energy_above_hull_meV_per_atom": 41, "magnetic_order": "none"}, "notes_on_the_results": {"notes": ["By Löwdin's projections, Bi's p orbital along the axis of Vzz holds 0.57 electrons, and the two across it 0.54 each on average. These counts move charge from anions to cations, so they compare only between sites with like neighbours, and to about 0.03 electron. In our tests an imbalance of under 0.2 electron followed the gradient poorly.", "At Sr, O1 and O2, a coarser mesh of k-points may change the gradient by up to a quarter, or by 0.04 × 10²¹ V/m² where it is small.", "The remaining notes are on the crystal's structure and ground state.", "By the formula's charges, its Bi has a partly filled s shell, so in the real crystal those ions may split into two valences and open a gap. In our tests BaBiO₃, SrBiO₃ and BiO₂ were metals with one Bi site, but had gaps in lower forms with two."]}, "run_times": {"this_property": ["r²SCAN single point with electric field gradients, 2 runs (14 atoms, 800 eV cutoff): 15 s (392 k-points) and 29 s (840 k-points) on 16 vCPUs (AMD EPYC).", "r²SCAN single point (14 atoms, 392 k-points): 8 s on 16 vCPUs (AMD EPYC).", "Together these used 14 vCPU-minutes."]}}